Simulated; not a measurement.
{"formula": "LaBiO4", "space_group": "C2/c", "property": "point defect", "of": {"defect": "Mg on La's site"}, "method": {"name": "r²SCAN supercell at one k-point, searched from several starting structures in PBEsol, relaxed in VASP, given its energies by single points in our DFT code, corrected for its size, and set against HSE06's band edges", "program": "VASP 6.6.1 for the supercells' structures, with our DFT code for their energies, our DFT code for the band edges and the permittivity, and pydefect 0.10.1 for the correction", "known_error": "Twenty-four acceptors' levels were 0.26 eV from measured ones on average, and mostly too deep; formation energies were 0.5 eV off for Schottky and Frenkel pairs, nearly all in halides, and a like calculation of neutral oxygen vacancies was 0.8 eV off. All those tests but the oxygen vacancies' had VASP's energies for the supercells, and not our DFT code's. The cells weren't relaxed again in our DFT code, which would usually change the energies only slightly."}, "notes": ["Charges from +3 to −1 were calculated, in a supercell of 60 atoms whose images lie 10.5 Å apart. There, at one mean-value k-point, away from Γ, VASP relaxed 16 defect structures with PBEsol, and then, with r²SCAN, the best at each charge that the defect held. A relaxation stops, often at its first step in the second functional, once it is predicted to gain under 4 meV more in the first or 8 meV in the second, and that gain is counted. One that runs out of steps may have up to 50 meV left. The size correction (after Kumagai and Oba) uses a static permittivity of 14 to 22 by axis.", "This Mg has no valence electron left to give once the defect's charge is −1, so at +3 the further holes are on the host's atoms. Only the nearest neighbours are listed, so longer bonds may be left out. In such a compound of Bi, HSE06's gap may be too wide as well as too narrow, and the levels' depths err with it. The edges' error also passes into the formation energies of charged states, and of those with a shallow or localised carrier.", "The remaining notes are on the crystal's structure and ground state.", "The gap in r²SCAN is typically 20 to 30% too narrow, by our tests."], "caution": "Some of these results are doubtful; see the notes after them.", "values": {"host_band_gap_eV": 2.45, "stable_charges": null, "transition_levels": [{"charges": "+3/+2", "above_valence_band_eV": null, "below_conduction_band_eV": null}, {"charges": "+2/-1", "above_valence_band_eV": null, "below_conduction_band_eV": null}], "formation_energy_with_fermi_level_at_valence_band_top_eV": {"+3": null, "+2": null, "+1": null, "-1": 3.56}, "formation_energy_with_fermi_level_in_mid_gap_eV": null, "growth_for_these_energies": {"chemical_potentials_from_elements_at_0_K_eV": {"Mg": -5.98, "La": -9.64}, "in_equilibrium_with": ["solid BiO₂ from the Materials Project", "solid La₃BiO₇ from Alexandria", "solid Bi₂Mg₄O₉ from Alexandria"]}, "unpaired_electrons": {"+3": null, "+2": null, "-1": 0}}, "structure": {"cell": {"a": 7.433, "b": 11.575, "c": 5.333, "beta": 128.98}, "sites": [["La", "4e", 0, 0.139, 0.25], ["Bi", "4e", 0, 0.5952, 0.25], ["O", "8f", 0.159, 0.2882, 0.6624], ["O", "8f", 0.2306, 0.4706, 0.2215]], "relaxed_in": "r²SCAN", "starting_structure": "a calculated one from the Open Quantum Materials Database"}, "ground_state": {"method": "r²SCAN", "program": "our DFT code", "energy_above_hull_meV_per_atom": 18, "magnetic_order": "none"}, "notes_on_the_results": {"notes": ["Aligned by the mean electrostatic potential, HSE06's valence-band top lies 0.79 eV below r²SCAN's, and its conduction-band bottom 0.27 eV above r²SCAN's, whose gap is 1.40 eV with the supercell's settings. These values leave out spin–orbit coupling, which widens the ground state's gap by 0.03 eV. Unless it is said below, a deep level stays put while those edges move, so its depth changes by that edge's shift.", "The formation energies and levels are from single points in our DFT code with r²SCAN, at the same k-point, on the structures that VASP relaxed: the perfect cell's and the defect's at charges of +3, +2, +1, 0 and −1, and also as the trapped hole distorts it. The elements' energies are our DFT code's too, as the chemical potentials are. The structures, the spins, the orbitals that decide which states count and the relaxation that follows a capture are VASP's. So are r²SCAN's own gap and band edges above.", "At a charge of −1, it has 4 O at 2.07 to 2.10 Å, where La had 8 O at 2.42 to 2.73 Å (of which 4 O are now 2.79 to 3.31 Å away), and lies 0.5 Å off the site. At a charge of +2, with one unpaired electron and 88% of the atoms' spin on three O, it has 6 O at 1.99 to 2.83 Å, where La had 8 O at 2.42 to 2.73 Å (of which 2 O are now 2.78 to 2.95 Å away), and lies 0.6 Å off the site, and one O atom has moved 1.9 Å off its site, and two O have formed a bond of 1.36 Å. At a charge of +3, it has 6 O at 2.08 to 2.64 Å, where La had 8 O at 2.42 to 2.73 Å (of which 2 O are now 2.65 Å away), and lies 0.7 Å off the site, and one O atom has moved 1.6 Å towards the defect's site, and two O have formed a bond of 1.41 Å.", "By these energies the crystal can't form from O₂ at 1000 K and 1 bar (−1.10 eV for O), so the growth that needs the least of that gas is taken, whether or not it is the best.", "The following capture's numbers are only for information, and aren't settled, since one of its two states is never stable. At a charge of 0 the defect can capture an electron from the conduction-band bottom, which frees 1.50 eV. The atoms then move, by 2.9 amu^½ Å in mass-weighted distance, and give 0.85 eV to phonons, so the emission peaks at 0.65 eV. Of that relaxation, 0.30 eV is the correction for the cell's size, mostly for the ions' polarisation beyond it. The motion and its forces are only those within the cell. By the forces that set off that motion, the phonons' mean energy is 44 meV, and so the Huang–Rhys factor is 20. That makes the band 0.45 eV wide at half its height in the cold, and 0.55 eV at 300 K. The two states' parabolas cross 0.12 eV up, which is the classical barrier to capture without light. Any error in HSE06's gap passes into these energies. This capture is at the level (0/−1), 0.95 eV above the valence-band top and 1.50 eV below the conduction-band bottom. That isn't among the levels above, since the state at a charge of 0 misses being stable by 0.29 eV where it comes nearest. In that state the hole traps itself. 76% of its orbital is on one O. The O's bond to Bi, of 2.06 Å, lengthens by 0.09 Å, its bond to Mg, of 2.10 Å, hardly changes, and its bond to La, of 2.46 Å, lengthens by 0.22 Å.", "With the Fermi level at the valence-band top, the formation energy is 2.61 eV at a charge of 0. By these runs that charge is never stable.", "With the Fermi level near enough to the valence-band top its energy is below zero, so it would form until it had pushed the Fermi level back.", "With two or more holes, this defect may have a lower structure than the search found, since two O atoms can then bond, and not every pair was tried. So the values that this is likeliest to change aren't given, and the others are for the structures that were found.", "The remaining notes are on the crystal's structure and ground state.", "The crystal lies 18 meV per atom above another structure of this formula, one from our own calculations in space group P2_1/c."]}, "run_times": {"this_property": ["Our DFT code, r²SCAN single point, 8 runs: from 10 s (12 atoms, 48 k-points) to 38 s (60 atoms, 1 k-point, spin-polarised) on 4 vCPUs, summing to 3.5 min.", "Our DFT code, HSE06 single point with band energies (12 atoms, 90 k-points, bands at 1 k-point): 98 s on 16 vCPUs (AMD EPYC).", "Our DFT code, r²SCAN single point with band energies, 2 runs (12 atoms, 128 k-points): 13 s (bands at 4 k-points) and 28 s (bands at 15 k-points) on 4 vCPUs.", "Our DFT code, r²SCAN DFPT Γ-point phonons, permittivity and Born charges with their ground state (12 atoms, 90 k-points, further k-points of its own for the field's response): 91 s on 16 vCPUs (AMD EPYC).", "pydefect, finite-size charge corrections, 27 runs: 2 to 4 s each on 4 vCPUs, summing to 63 s.", "Its runs, timed or not, include those on the perfect crystal, and any on an element, but not those behind its hull of competing phases."]}}